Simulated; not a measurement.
{"formula": "BaRh12P6", "space_group": "R-3m", "property": "plasma frequency and Fermi velocity", "method": {"name": "r²SCAN", "program": "The DFT code and BoltzTraP2 26.3.1", "known_error": "In our tests on 28 metals, its plasma frequencies missed the measured ones by 13% in the median and were mostly too high, most of all in the magnets Fe and FeSn, at 1.7 and 2.6 times the measured."}, "notes": ["BoltzTraP2 interpolated the bands from 94 irreducible k-points. The sums over the Fermi surface are at 300 K, without spin–orbit coupling. The plasma frequency is Drude's, unscreened. All electrons are taken to have one mean free path λ, which isn't calculated. Correlations that make electrons heavier are left out."], "structure": {"cell": {"a": 11.066, "c": 8.3}, "sites": [["Ba", "3a", 0, 0, 0], ["Rh", "18g", 0.368, 0, 0.5], ["Rh", "18h", 0.0943, 0.9057, 0.3712], ["P", "18h", 0.1372, 0.8628, 0.6291]], "relaxed_in": "r²SCAN", "starting_structure": "a calculated one from the Alexandria database"}, "values": {"plasma_frequency_eV": 2.42, "rms_fermi_velocity_1e5_m_per_s": 2.53, "resistivity_times_mean_free_path_1e-16_ohm_m2": 22.4, "lowest_plasma_frequency_eV": 2.37, "highest_plasma_frequency_eV": 2.5, "resistivity_times_mean_free_path_along_best_axis_1e-16_ohm_m2": 21.4, "resistivity_times_mean_free_path_along_worst_axis_1e-16_ohm_m2": 22.9}, "ground_state": {"method": "r²SCAN", "program": "dft", "energy_above_hull_meV_per_atom": 77, "magnetic_order": "none"}, "notes_on_the_results": {"notes": ["The plasma frequency is 2.37 eV in the ab plane and 2.50 along c, with a root mean square of 2.42. On their own k-mesh, these sums have 0.54 states per eV and atom at the Fermi level.", "The resistivity times λ is 22.9 × 10⁻¹⁶ Ω m² in the ab plane and 21.4 along c, with a harmonic mean of 22.4."]}, "run_times": {"this_property": ["r²SCAN single point with band energies, 3 runs (19 atoms, 180 k-points): from 18 s (bands at 44 k-points) to 48 s (bands at 320 k-points) on 16 vCPUs (Intel Xeon), summing to 92 s.", "BoltzTraP2, band interpolation and Boltzmann transport, 2 runs (19 atoms): 2 s (7 bands, 44 irreducible k-points) and 3 s (8 bands, 94 irreducible k-points) on 4 vCPUs (AMD EPYC).", "Together these used 25 vCPU-minutes."]}}